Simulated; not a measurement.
{"material": "amorphous Zr₅₀Te₅₀ oxide", "nominal_atomic_percent": {"O": 66.67, "Te": 16.67, "Zr": 16.67}, "how_its_cells_were_made": "The learned potential PET-MAD-S 1.6 cooled 6 melts of about 102 atoms (starting temperature 3500 to 3800 K) at 78 to 84 K/ps, with its pressure corrected to DFT's, to 45% of their starting temperature, and then to 300 K in a few ps. VASP, in r²SCAN+rVV10 without spin, then relaxed each glass's atoms and volume at 0 K. Springs kept the hot anions from pairing. So fast a quench leaves more disorder than a real glass has, and the composition may really crystallise or unmix.", "cell": "Number 5 of 6. One cell's values scatter about the glass's.", "atoms_in_the_cell": {"O": 68, "Te": 17, "Zr": 17}, "structure": {"method": "A learned potential's quench, last relaxed in r²SCAN+rVV10 by our DFT code.", "cubic_cell_side_angstrom": 11.462, "positions_angstrom": {"O": [[5.04, 5.47, 3.09], [1.44, 7.75, 5.48], [10.45, 10.75, 2.85], [6.09, 8.93, 8.6], [3.03, 7.69, 10.06], [4.58, 11.23, 8.71], [7.6, 7.93, 6.61], [7.79, 4.97, 3.7], [3.32, 0.6, 0.18], [0.4, 2.27, 1.34], [8.08, 8.42, 10.58], [7.6, 9.73, 1.5], [4.95, 2.29, 10.17], [3.3, 6.38, 7.44], [10.35, 6.37, 5.03], [2.5, 1.74, 8.56], [1.91, 9.31, 3.13], [5.3, 0.17, 1.62], [9.08, 4.18, 9.45], [0.09, 5.31, 9.51], [7.04, 11.16, 10.12], [4.94, 4.38, 0.44], [6.42, 2.97, 2.65], [11.17, 5.08, 1.57], [10.81, 9.01, 4.5], [3.08, 0.52, 3.64], [8.68, 5.46, 1.6], [7.43, 5.43, 7.84], [0.41, 4.23, 3.85], [8.2, 0.83, 2.85], [8.65, 1.13, 5.62], [9.52, 3.79, 5.05], [11.25, 1.08, 6.54], [6.82, 3.55, 5.65], [9.91, 10.11, 9.62], [7.44, 9.93, 4.65], [11.36, 3.51, 7.37], [10.97, 1.4, 4.05], [6.44, 1.71, 7.5], [5.58, 6.01, 6.04], [0.7, 11.1, 8.49], [6.73, 6.05, 10.1], [3.78, 0.83, 6.4], [1.2, 10.6, 5.57], [4.87, 9.75, 3.29], [6.56, 6.93, 1.51], [0.74, 8.13, 9.18], [9.39, 3.14, 2.54], [1.29, 11.17, 1.19], [2.55, 2.91, 0.34], [7.63, 4.0, 0.01], [9.66, 6.46, 11.15], [9.51, 7.37, 8.56], [2.94, 5.12, 10.05], [9.97, 9.13, 0.59], [0.8, 8.28, 0.38], [9.87, 10.36, 6.85], [2.88, 3.11, 3.1], [3.72, 7.45, 4.49], [9.68, 0.65, 0.25], [9.93, 7.47, 2.52], [1.92, 2.33, 5.53], [4.3, 3.78, 7.3], [3.4, 9.19, 0.72], [0.51, 6.16, 7.15], [6.47, 7.58, 4.03], [6.22, 0.94, 4.64], [2.51, 5.6, 1.3]], "Te": [[11.04, 7.79, 6.02], [6.3, 8.72, 5.55], [3.6, 2.05, 4.57], [4.45, 2.3, 0.5], [1.42, 1.2, 0.01], [10.35, 0.03, 8.27], [9.73, 4.59, 0.2], [4.86, 7.33, 2.9], [2.57, 9.17, 4.9], [7.43, 5.29, 5.78], [3.84, 5.93, 0.01], [10.47, 5.06, 7.94], [7.04, 0.41, 6.29], [5.47, 10.15, 9.89], [3.87, 5.19, 6.13], [7.15, 4.28, 9.55], [2.09, 9.17, 10.79]], "Zr": [[4.46, 1.89, 8.2], [7.85, 2.64, 4.0], [8.39, 7.62, 1.12], [9.97, 5.18, 3.36], [10.45, 8.13, 10.16], [6.65, 4.77, 1.9], [1.81, 6.39, 8.85], [1.81, 0.73, 7.03], [11.3, 2.93, 5.37], [10.1, 1.25, 2.13], [8.6, 10.54, 11.29], [11.23, 9.0, 2.3], [7.53, 7.44, 8.75], [3.5, 10.74, 2.04], [10.68, 11.06, 5.02], [6.67, 10.93, 2.89], [1.46, 4.01, 2.06]]}}, "density": {"method": "The volume that VASP's r²SCAN+rVV10 gave after the learned potential's quench.", "known_error": "It was 4% from the measured density (root mean square) in 45 oxide glasses and dense films.", "g_per_cm3": 5.3}, "thermal_conductivity": {"method": "Calculated by the harmonic theory of Allen and Feldman, in r²SCAN+rVV10 without spin, by our plane-wave PAW DFT code. That relaxed the cell's atoms again at its volume, to 0.003 eV/Å, and found its force constants by perturbation theory, at 500 eV and Γ. They were interpolated to 4×4×4 wavevectors, with the long-ranged forces of the Born charges. A mode's diffusivity sums its couplings to the others by the heat flux, and we gave that sum's delta function a Gaussian's standard deviation of 1 meV, which is four spacings of the lower half of the modes. The modes have Bose–Einstein statistics, and the structure is frozen at every temperature. Anharmonicity, the long free paths of sound waves, any electrons' heat and a film's interfaces are left out.", "known_error": "It usually reads low, and it failed its check on films. For about 55 bulk oxide glasses at room temperature, it gave a median 0.8 of the measured value, and 0.65 to 1.1 for eight in ten. About a quarter of those were measured as diffusivities, which we multiplied by our own heat capacities. For 19 oxide and nitride films the median was 0.8 too, but that range was 0.5 to 1.6, and it predicted the changes between one laboratory's films no better than assuming none. In–Zn and In–Ga–Zn oxides read 0.45 to 0.75, and no oxide of Hf or Zr could be checked. Other temperatures are nearly unchecked, and the cold values can be much lower still, as Si₃N₄'s was at 100 K.", "at_300_k_w_per_m_k": 0.646, "along_x_y_and_z_at_300_k_w_per_m_k": [0.615, 0.644, 0.678], "by_temperature_w_per_m_k": {"100 K": 0.326, "150 K": 0.446, "200 K": 0.535, "250 K": 0.599, "300 K": 0.646, "400 K": 0.704, "500 K": 0.737, "600 K": 0.757}}, "dielectric_response": {"method": "Perturbation theory in r²SCAN+rVV10 by our DFT code, on a shifted 2×2×2 mesh, with the ions' part from the harmonic modes at Γ. One soft mode can dominate that part in a cell.", "known_error": "These weren't themselves checked against measurements. In 356 oxide cells both constants were a median 2% above those of a method in VASP, whose static constant erred by about 25% against measured oxides. That one was 1.6 to 1.8 times too high for five of nine films with much La or Zr, and only 0.4 to 0.6 of the four highest measured constants, those of Nb₂O₅, SrTa₂O₆, LaLuO₃ and a bismuth borate.", "electronic_dielectric_constant": 4.4, "static_dielectric_constant": 21.3, "mean_born_charges_e": {"O": -2.34, "Te": 4.2, "Zr": 5.15}}, "run_times": ["r²SCAN+rVV10 relaxation, perturbation theory with a field and Allen–Feldman sums in our DFT code (102 atoms): 666 s on 16 vCPUs (AMD EPYC)."]}